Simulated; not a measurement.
{"formula": "MnFeF5·2H2O", "space_group": "Imma", "property": "lattice thermal conductivity", "of": {"temperature_K": 300}, "method": {"name": "the phonons' Boltzmann equation with three-phonon, four-phonon and isotope scattering but none by spins, and wave-like tunnelling between branches, on forces from r²SCAN+U", "program": "The DFT code, phono3py 4.13 and FourPhonon 1.3, with our own scripts for the force constants", "known_error": "In our tests near 300 K, some in PBEsol, crystals that were too anharmonic for this method or had imaginary modes came out at 0.3 to 4 times the measured value."}, "notes": ["The forces are those of the ferrimagnetic state that was calculated, at 0 K. Heat that the spins carry is left out, and so is their scattering of phonons. That scattering would lower the lattice's part, above all where the spins are disordered. In our test at 300 K, MnF₂, MnO and MnTe, and NiO and Fe₂O₃ with a U, came out at 0.7 to 1.4 times their measured conductivities, but Cr₂O₃ at 3.4 times.", "An element's sites are numbered in the order in which the structure lists them.", "Wavevectors q are in the reciprocal axes of the conventional cell. After ≡ comes the shortest equivalent one.", "The remaining notes are on the crystal's structure and ground state.", "In our tests on five chlorides and bromides, the gap in r²SCAN with a U was up to 1.5 eV too narrow. We have tested no fluoride, whose gap may be several eV too narrow.", "r²SCAN+U can choose the wrong magnetic order, or give one to a crystal that really has none."], "caution": "Some of these results are doubtful; see the notes after them.", "values": {"conductivity_W_per_m_K": null}, "structure": {"cell": {"a": 7.58, "b": 10.953, "c": 6.614}, "sites": [["Mn", "4a", 0, 0, 0], ["Fe", "4c", 0.25, 0.25, 0.25], ["O", "8h", 0, 0.0678, 0.6948], ["H", "16j", 0.1024, 0.0897, 0.6142], ["F", "4e", 0, 0.25, 0.3269], ["F", "16j", 0.2085, 0.1243, 0.0504]], "relaxed_in": "r²SCAN+U (U = 1.7 eV on Mn and 2.5 eV on Fe)", "starting_structure": "a measured one from the Crystallography Open Database"}, "ground_state": {"method": "r²SCAN+U", "program": "dft", "energy_above_hull_meV_per_atom": 0, "magnetic_order": "ferrimagnetic"}, "notes_on_the_results": {"notes": ["The conductivity isn't settled, since the calculation gives its phonons a mean width of 60.0% of their frequencies, counting none as over 100%, which is too wide for the method, whose limit is 8%. That width may be the method's error, since the crystal has stiff bonds, with phonons up to 3677 cm⁻¹, and where such bonds swing, as in a molecular ion, this method can overstate four-phonon scattering. Without four-phonon scattering, whose calculated rates are unsure once they are so high, the mean width would be 5.1%. The fitted force constants give no imaginary phonon.", "The solution itself came to 1.51 W/(m K), as a mean over directions. That and the figures below may be far off, and count as no values. In our tests, crystals that were too anharmonic mostly came out at 0.4 to 0.9 times their measured conductivities, but CuI at 4 times. The force constants were fitted to the forces in 54 randomly displaced supercells, with Born charges found by perturbation theory with PBEsol+U, on the crystal as relaxed in that, with a U of 3.5 eV on Fe and 3.9 eV on Mn.", "By direction, the solution came to 2.22 W/(m K) along a, 0.91 along b and 1.40 along c.", "The heat capacity is 2.71 MJ/(m³ K). In displacements as large as classical thermal motion's, the cubic forces are 22% of the harmonic ones. The strongest bonds set that figure, which says little of a loosely held atom. Over all the modes, most of which carry little heat, the phonons' widths are on average 60.0% of their frequencies, and would be 5.1% without four-phonon scattering. Four-phonon collisions make 62% of the scattering of those that carry the heat.", "Half of the heat is carried by phonons below 39 cm⁻¹, and nine tenths below 189, in a spectrum that reaches 3677 and whose widest gap runs from 1688 to 3582. Half is carried by free paths of over 6.0 nm, in modes that hold 0.21% of the heat capacity. Half is carried by phonons that are faster than 2.8 km/s, and half by those that live longer than 2.4 ps. These medians follow whichever modes still carry the heat, so more scattering can raise them. Those figures are of the mean over directions. In the worst one, half of the heat is carried by modes that hold 0.05% of the heat capacity, and the carriers' velocities have a median component that way of 2.7 km/s, and their lifetimes a median of 4.3 ps. In the best, those are 0.23%, 2.2 km/s and 0.86 ps.", "By frequency, in steps of 50 cm⁻¹ from zero, the shares of the heat are 66, 12, 6, 6, 3 and 4%, with 2% above 300. By branch, counted from the lowest at each wavevector, the first 6 carry 29, 37, 8, 1, 1 and 1%, and the other 72 together 23%.", "These are the 8 modes with the largest shares of the heat on this mesh of 210 wavevectors, each with its number of equivalent wavevectors, its frequency, speed and lifetime, and their joint share: branch 2 at q = (0, 1/3, 0), ×2, 34 cm⁻¹, 3.3 km/s, 7.7 ps, 10.4%; branch 1 at q = (1/5, 0, 0), ×2, 27 cm⁻¹, 3.0 km/s, 11 ps, 10.1%; branch 2 at q = (0, 1/3, 1/7), ×4, 40 cm⁻¹, 3.0 km/s, 4.9 ps, 8.3%; branch 1 at q = (0, 1/3, 0), ×2, 31 cm⁻¹, 2.8 km/s, 6.6 ps, 6.4%; branch 2 at q = (1/5, 1/3, 1/7), ×8, 47 cm⁻¹, 2.6 km/s, 2.4 ps, 5.5%; branch 2 at q = (0, 0, 1/7), ×2, 24 cm⁻¹, 3.2 km/s, 5.9 ps, 4.6%; branch 3 at q = (0, 0, 1/7), ×2, 33 cm⁻¹, 4.4 km/s, 3.1 ps, 4.6%; branch 1 at q = (0, 0, 1/7), ×2, 22 cm⁻¹, 3.0 km/s, 6.2 ps, 4.3%. The modes nearest Γ also stand for the longer waves that the mesh misses, so their shares, and those of the lowest frequencies, depend on the mesh. The four-phonon rates are sampled at random, so the lifetime and share of a mode that is scattered mostly that way can be far off.", "It would be 81% higher without four-phonon scattering, the same with one isotope of each element, and the same by relaxation times. Tunnelling between modes gives 83% of it, or 1.3 W/(m K), which is left out of the shares of the heat above. Our own correction for the longest sound waves, which phono3py's mesh samples poorly, gives 4% of the conductivity. In grains of 100 nm, whose walls scatter every phonon, it is 1.48 W/(m K), or 98% as much. That includes 1.3 W/(m K) of tunnelling, which was calculated again with the walls' scattering added to the modes' widths. Of the heat in those grains, tunnelling aside, half is carried below 39 cm⁻¹ and nine tenths below 197, and the lowest three branches carry 71%. With tunnelling, the conductivity within such a grain is 2.19 W/(m K) along a, 0.87 along b and 1.38 along c. Tunnelling isn't calculated again for the mean values without four-phonon scattering and with one isotope of each element, but is held at 1.3 W/(m K).", "By the fitted force constants, the lowest optical mode at Γ is 75 cm⁻¹, moving the atoms mostly along b, with 78% of its kinetic energy on O and 12% on F; and the lowest mode of the waves that double the cell, at the zone-boundary point q = (0, 0, 1) ≡ (0, 1, 0), is 41 cm⁻¹, with 54% of its kinetic energy on F (54% on F2), 25% on Mn and 18% on O. A mode can be low because its atoms are heavy, so these shares needn't show which atom is held most loosely.", "At 300 K its phonons are strongly damped. Heat then also shifts their frequencies, which is left out, and can change the value by a third or more. The widths and the four-phonon share may be too high, and the conductivity too low, since the crystal has stiff bonds, with phonons up to 3677 cm⁻¹, and where such bonds swing, as in a molecular ion, this method can overstate four-phonon scattering. Hydrogen's zero-point motion is large, and its effect on the force constants is left out. In our test, r²SCAN gave LiH 1.5 times its measured conductivity, and NaH 3 times a pressed pellet's.", "A separate calculation of its harmonic spectrum, by frozen waves, found no imaginary mode at its own wavevectors.", "The remaining notes are on the crystal's structure and ground state.", "A non-collinear magnetic order, of which none was calculated, is likely to be lower."]}, "run_times": {"this_property": ["Drawing of randomly displaced supercells: 3 s on 4 vCPUs (AMD EPYC).", "r²SCAN+U single point, 58 runs (spin-polarised): from 15 s (78 atoms, 12 k-points) to 69 s (130 atoms, 12 k-points) on 16 vCPUs (AMD EPYC), summing to 33 min.", "PBEsol+U single point (26 atoms, 45 k-points, spin-polarised): 14 s on 4 vCPUs (AMD EPYC).", "PBEsol+U single point (26 atoms, 144 k-points, spin-polarised): 9 s on 16 vCPUs (AMD EPYC).", "PBEsol+U relaxation (26 atoms, 45 k-points, spin-polarised, 7 steps): 14 s on 16 vCPUs (AMD EPYC).", "PBEsol+U single point with band energies, 2 runs (26 atoms, 144 k-points, spin-polarised): 9 s (bands at 20 k-points) and 16 s (bands at 54 k-points) on 16 vCPUs (AMD EPYC).", "PBEsol+U DFPT permittivity and Born charges with their ground state (26 atoms, 96 k-points, further k-points of its own for the field's response, spin-polarised): 39 s on 16 vCPUs (AMD EPYC).", "phono3py and FourPhonon, phonon Boltzmann transport with three-phonon scattering and randomly sampled four-phonon processes, after a fit of force constants to given forces (26 atoms, 210 three-phonon q-points): 4.7 min on 16 vCPUs (AMD EPYC).", "Together these used 10 vCPU-hours."]}}